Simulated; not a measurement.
{"formula": "V2OF5", "space_group": "P1", "property": "orbital make-up of the electronic states", "method": {"name": "r²SCAN+U (U = 1 eV on V), with Löwdin's projections of the states", "program": "our DFT code", "known_error": "In our tests on eleven compounds of Cr to Ni, VASP's U, which acts on other orbitals than our DFT code's, gave the d states 1 to 9 points more of the valence edge, in one made the lowest empty state another band's, and moved the d states' centre up by up to 0.4 eV and the anion's p down by up to 0.6 in the five where those were compared, while another choice of orbitals often changes a share by 10 to 60% of itself."}, "notes": ["Our DFT code projects the states on free atoms' orbitals, made orthogonal by Löwdin's method, and our own script averages over energy, so counts and shares are approximate.", "A shell's centre is the mean energy of the middle 80% of its filled states, over all its element's atoms, and its marks are the means around their 10% and 90% points. Its count includes its share of the bonds, so a formally empty shell has one too.", "What a shell has below the lowest energy that is counted, as in the 2s bands of N, O and F, is left out, so its count can be short.", "Energies are from the valence-band top, and states are counted down to −12 eV. A shell may have gaps between its marks, so its centre is a mean and needn't be a level. Weight in a distant band can pull a mark far out, and the centre too.", "The U lowers the filled states of the shell that it acts on and raises the empty ones, so these figures depend on its size.", "The shares of the highest filled and the lowest empty state are means over any states that are degenerate with them. Those within 0.3 eV can differ, since a flatter band nearby can outweigh that state.", "The rest of the states lies in shells that aren't named, such as most elements' outer s, or in no orbital, as between the atoms. Most metals' empty p shells aren't projected on, so their neighbours' counts and shares take in part of that weight.", "The remaining notes are on the crystal's structure and ground state.", "In our tests on five chlorides and bromides, the gap in r²SCAN with a U was up to 1.5 eV too narrow. We have tested no fluoride, whose gap may be several eV too narrow.", "r²SCAN+U can choose the wrong magnetic order, or give one to a crystal that really has none."], "caution": "The crystal's structure or ground state is in some doubt; see the notes after the results.", "values": {"filled_shells": {"V 3d": {"electrons_per_atom": 2.9, "centre_eV": -3.14, "lower_mark_eV": -6.6, "upper_mark_eV": -0.2}, "O 2p": {"electrons_per_atom": 4.6, "centre_eV": -3.91, "lower_mark_eV": -5.9, "upper_mark_eV": -2.8}, "F 2p": {"electrons_per_atom": 5.6, "centre_eV": -4.96, "lower_mark_eV": -6.6, "upper_mark_eV": -3.5}}, "shares_within_0.3_eV_of_the_valence_band_top_percent": {"V 3d": 81, "F 2p": 16, "O 2p": 2, "the rest": 2}, "shares_within_0.3_eV_of_the_conduction_band_bottom_percent": {"V 3d": 86, "F 2p": 10, "O 2p": 3, "the rest": 1}, "shares_of_the_highest_filled_state_percent": {"V 3d": 79, "F 2p": 17, "O 2p": 2, "the rest": 2}, "shares_of_the_lowest_empty_state_percent": {"V 3d": 88, "F 2p": 8, "O 2p": 3, "the rest": 1}}, "structure": {"cell": {"a": 5.323, "b": 7.401, "c": 8.789, "alpha": 113.54, "beta": 106.06, "gamma": 93.08}, "sites": [["V", "1a", 0, 0, 0], ["V", "1a", 0.0102, 0.5023, 0.0043], ["V", "1a", 0.3167, 0.8489, 0.685], ["V", "1a", 0.3606, 0.3374, 0.6613], ["V", "1a", 0.639, 0.6677, 0.3219], ["V", "1a", 0.6675, 0.1733, 0.3426], ["O", "1a", 0.2179, 0.9696, 0.8549], ["O", "1a", 0.3748, 0.6216, 0.1526], ["O", "1a", 0.555, 0.3141, 0.5413], ["F", "1a", 0.0333, 0.2933, 0.4728], ["F", "1a", 0.0395, 0.2881, 0.0753], ["F", "1a", 0.1056, 0.3535, 0.8024], ["F", "1a", 0.2858, 0.0503, 0.5967], ["F", "1a", 0.2992, 0.0458, 0.2027], ["F", "1a", 0.374, 0.6226, 0.7447], ["F", "1a", 0.4488, 0.6937, 0.4855], ["F", "1a", 0.6314, 0.3825, 0.2677], ["F", "1a", 0.6273, 0.3793, 0.8752], ["F", "1a", 0.695, 0.9621, 0.8036], ["F", "1a", 0.7093, 0.9579, 0.4122], ["F", "1a", 0.7615, 0.0125, 0.1337], ["F", "1a", 0.9028, 0.6543, 0.2038], ["F", "1a", 0.9567, 0.7121, 0.9312], ["F", "1a", 0.9677, 0.7092, 0.5239]], "relaxed_in": "r²SCAN+U (U = 1 eV on V)", "starting_structure": "a calculated one from the Materials Project"}, "ground_state": {"method": "r²SCAN+U", "program": "our DFT code", "energy_above_hull_meV_per_atom": 0, "magnetic_order": "antiferromagnetic"}, "notes_on_the_results": {"notes": ["The remaining notes are on the crystal's structure and ground state.", "The electrons with a U may settle in several states, and this is the lowest that a search found in this cell."]}, "run_times": {"this_property": ["Our DFT code, r²SCAN+U single point with density of states (48 atoms, 60 k-points, 352-point k-mesh for the density of states, spin-polarised): 20 min on 16 vCPUs (AMD EPYC)."]}}